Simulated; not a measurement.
{"formula": "CaFe4O6", "space_group": "Cmcm", "property": "electric field gradients and quadrupole couplings", "method": {"name": "r²SCAN+U (U = 2.5 eV on Fe)", "program": "dft", "known_error": "In our tests on 74 crystals, none a known magnet or with a U, 83 quadrupole couplings lay typically 10% from the measured ones, but small ones can be far off, and in four salts with nearly degenerate d orbitals Fe's Mössbauer splittings were mostly 1.6 to 3 times too large."}, "notes": ["The gradients are for atoms at rest. Vzz is the tensor's principal value of largest size. A coupling is the size of eQVzz/h, for the isotope's tabulated quadrupole moment Q (Stone, IAEA, INDC(NDS)-0833, 2021). A site's number counts its element's sites in the structure's order.", "The gradients are those of the magnetic state, whose order, uneven filling of the orbitals or slight distortion can give a site a gradient or an asymmetry that the structure's symmetry forbids. Where it makes a site's atoms differ, the largest is given. An NQR line leaves out the hyperfine field of that order, which would split it.", "The remaining notes are on the crystal's structure and ground state.", "In our tests on oxides, the gap in r²SCAN with a U missed measured ones by 0.5 eV on average, and was about as often too wide as too narrow.", "r²SCAN+U can choose the wrong magnetic order, or give one to a crystal that really has none."], "caution": "The crystal's structure or ground state is in some doubt; see the notes after the results.", "structure": {"cell": {"a": 3.057, "b": 10.132, "c": 15.07}, "sites": [["Ca", "4c", 0, 0.163, 0.25], ["Fe", "8f", 0, 0.0905, 0.633], ["Fe", "8f", 0, 0.3609, 0.5439], ["O", "4a", 0, 0, 0], ["O", "4c", 0, 0.8326, 0.25], ["O", "8f", 0, 0.2888, 0.085], ["O", "8f", 0, 0.4591, 0.657]], "relaxed_in": "r²SCAN+U (U = 2.5 eV on Fe)", "starting_structure": "a measured one from the Crystallography Open Database"}, "values": {"sites": {"Ca": {"Vzz_1e21_V_per_m2": 3.08, "asymmetry": 0.12, "isotope": "43Ca", "quadrupole_coupling_size_MHz": 3.04, "highest_NQR_line_MHz": 0.651}, "Fe1": {"Vzz_1e21_V_per_m2": 2.68, "asymmetry": 0.3}, "Fe2": {"Vzz_1e21_V_per_m2": 12.5, "asymmetry": 0.07}, "O1": {"Vzz_1e21_V_per_m2": 3.16, "asymmetry": 0.51, "Vzz_axis": "towards a neighbouring Fe", "isotope": "17O", "quadrupole_coupling_size_MHz": 1.95, "highest_NQR_line_MHz": 0.56}, "O2": {"Vzz_1e21_V_per_m2": 5.22, "asymmetry": 0.79, "Vzz_axis": "along c", "isotope": "17O", "quadrupole_coupling_size_MHz": 3.23, "highest_NQR_line_MHz": 0.886}, "O3": {"Vzz_1e21_V_per_m2": -2.42, "asymmetry": 0.48, "Vzz_axis": "at 21° to its shortest bond (to Fe)", "isotope": "17O", "quadrupole_coupling_size_MHz": 1.49, "highest_NQR_line_MHz": 0.431}, "O4": {"Vzz_1e21_V_per_m2": -3.18, "asymmetry": 0.53, "Vzz_axis": "along c", "isotope": "17O", "quadrupole_coupling_size_MHz": 1.97, "highest_NQR_line_MHz": 0.562}}}, "ground_state": {"method": "r²SCAN+U", "program": "dft", "energy_above_hull_meV_per_atom": 22, "magnetic_order": "antiferromagnetic"}, "notes_on_the_results": {"notes": ["By Löwdin's projections, O1's p orbital along the axis of Vzz holds 1.72 electrons, and the two across it 1.77 each on average; O2's p orbital along the axis of Vzz holds 1.65 electrons, and the two across it 1.74 each on average; O4's p orbital along the axis of Vzz holds 1.76 electrons, and the two across it 1.71 each on average. These counts move charge from anions to cations, so they compare only between sites with like neighbours, and to about 0.03 electron. In our tests an imbalance of under 0.2 electron followed the gradient poorly.", "The remaining notes are on the crystal's structure and ground state.", "The lowest calculated mixture of competing phases rests on the fitted energy of Fe, with which that metal's compounds are usually off by 0.1 eV for each of its atoms, and seldom by over 0.3. Alloys and other metal-rich compounds of Fe are left out in r²SCAN+U, and one of them might lower the mixture.", "In its magnetic order, a distortion shifts atoms by up to 0.02 Å, which is averaged out in the structure that is given.", "The electrons with a U may settle in several states, and this is the lowest that a search found in this cell."]}, "run_times": {"this_property": ["r²SCAN+U single point with electric field gradients (44 atoms, 80 k-points, spin-polarised): 1.7 min on 16 vCPUs (AMD EPYC).", "r²SCAN+U single point (44 atoms, 80 k-points, spin-polarised): 3.0 min on 16 vCPUs (AMD EPYC).", "Together these used 76 vCPU-minutes."]}}